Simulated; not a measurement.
{"subject": "A step of wet etching: the Si–Si bond of SiH₂(OH)–SiH₃, attacked in water by H₂O₂ with NH₃, as an oxidant, with 3 further water molecules", "context": "The cluster is a free molecule that stands for one site of silicon, with no lattice to hold it. The etchant is met in the SC-1 clean. Clusters and etchants are crossed systematically, so this needn't be a workable etch, and one step's rate isn't a film's etch rate.", "cluster_smiles": "O[SiH2:1][SiH3:2]", "etchant_smiles": "[OH:3][OH:4].N", "numbered_atoms": "1 is the centre, 2 leaves it, and 3 or an atom like it attacks, and parts from 4. Protons on N, O, S and halogens are free to move, so the names are of the starting forms.", "total_charge": 0, "method": {"search": "A learned potential (OrbMol-v2), with a correction for the solvent that we fitted to DFT, searched at random for the complexes, intermediates and saddles, with protons passing directly or by way of the other molecules. It kept only paths on which the named etchant breaks the named bond, though a water may bind the centre too, and which leave the cluster's other bonds whole. So an attack by another of the molecules, on another bond or on a capping group may be faster. Most of that search ran on a quicker network that we taught to copy the potential, which then refined the lowest. All structures are closed shells, so no path by way of radicals, or of the solid's own electrons and holes, was searched.", "structures_and_vibrations": "B3LYP-D4 in PySCF, in a C-PCM continuum of water with SMD's radii (but at least 2 Å for metals), then converged the lowest candidates, followed each saddle downhill to both its ends by relaxations in short steps, and gave the vibrations, by differences of its forces. Its basis is def2-SVP on H to F, and def2-TZVP on heavier atoms without the main groups' f functions, with diffuse functions on N, chalcogens and halogens. Every structure, vibration and energy here is from DFT or beyond. ", "energies": "Final energies are single points by PySCF, in the def2-TZVPD basis with density fitting, in SMD's continuum of water at 25 °C, with SMD18's radii for Br and I and at least 2 Å for each metal. Elements past Kr have def2's scalar-relativistic core potentials, and there is no other relativity, no spin–orbit coupling and no counterpoise correction. The second continuum is C-PCM, with 1.2 times the van der Waals radii (1.32 Å for H, and at least 2.4 Å for metals) and no surface tensions. The values in a vacuum are on the same structures. There most ions with two or more negative charges don't bind their last electrons, which only the basis holds in. CCSD(T) is a composite estimate of its basis limit in a vacuum, with ωB97M-V's solvation energy added: Hartree–Fock in quadruple zeta, MP2's correlation extrapolated from triple and quadruple zeta (both by PySCF), and Psi4's DLPNO-CCSD(T) less its local MP2 in triple zeta, with its normal cut-offs, but for a tight one on pairs and looser ones on triples. The bases are jun-cc-pV(n+d)Z for H, B to F and Al to Cl, cc-pwCVnZ for the d block, and aug-cc-pwCVnZ less its highest diffuse shell for the heavier p block, with core potentials from Cu on. The d block's outer cores and the heavier p block's d shells are correlated, and other cores are frozen. On 14 small reactions of ours, the local approximation was 0.014 eV (0.6% of their mean size) from canonical CCSD(T) on average, and at most 0.04 eV (3%), and bound every complex a little too weakly.", "charges_and_bond_orders": "Charges, Wiberg's bond orders (both in intrinsic atomic orbitals) and frontier levels are ωB97M-V's in SMD. Atoms are numbered by their lines in that point's own structure, and angles are in degrees.", "free_energies": "A free energy adds to each method's energy the zero-point and thermal terms of a rigid rotor and harmonic oscillator, with Grimme's free-rotor entropy for soft modes, at 1 mol/L. Each state is the lowest arrangement that was found for it, with no symmetry number or entropy of conformers, so values are for one bond. Changes of conformer and of hydrogen bonds, the moves of protons away from an intermediate's centre or within the reactants' and products' complexes, and a metal's uptake of water are all taken to be fast.", "barriers_and_rates": "The barrier is the largest rise in free energy along the path, from the separate reactants, their complex, or any intermediate that is reached before that rise's top. B3LYP-D4, with estimated thermal terms, judges which minima off the path are so reached. But where such a minimum seemed deep enough to raise the barrier, and its way in lay within about 30 kJ/mol of that top, ωB97M-V at 25 °C settles it for all methods. Every method's barrier is along the path that is lowest by ωB97M-V, which needn't be its own lowest. Rates are Eyring's, with no tunnelling or recrossing. The continuum is that of pure water at 25 °C at every temperature, which is a rough stand-in for a hot or concentrated bath, and its own entropy is counted in the energy. Bringing molecules together costs a gas's entropy here, so a barrier from the separate reactants probably grows too fast with temperature, by roughly 15 kJ/mol in 100 K, and these rates give no reliable activation energy."}, "known_errors": "These calculations missed their check against measurements, in every method. On 31 measured rates of molecules in water, ωB97M-V's barriers are 13 kJ/mol (17%) off on average, which is over a hundredfold in rate. It orders 49 of 53 clearly different pairs of molecules' rates rightly, but its differences are about as far off as the measured ones are large. Against 19 etch rates of Si, Ge and their compounds, each taken as one site's barrier, it's 27 kJ/mol (30%) off, and orders only 16 of 21 clear pairs rightly, so it doesn't predict selectivities. Its 22 activation energies are 30 kJ/mol (51%) too low on average. No molecule tested an oxidation, fluoride's attack on Si, or any bond of Si or Ge but Si–O, and nothing tested HfO₂, ZrO₂, a low-k film or any III–V compound but AlN. For Si–Si and Si–H bonds, ωB97M-V's barriers are 4 kJ/mol (5%) off on average against five etch rates of silicon, in baths with no oxidant. In our oxidations by peroxides, ωB97M-V is on average 14 kJ/mol (about 12% of the barrier) above CCSD(T) at 100 highest saddles whose O–O is over 1.7 Å, by up to 49, but on average level with it at 292 shorter ones. So a barrier with a long O–O is probably too high, and its choice between two mechanisms with unlike O–O lengths is unreliable. The products' complex is the lowest oxidised form that was found, which may lie further steps beyond the last saddle. In our own tests, three new searches in place of the one, with an earlier and less thorough way of following them up, moved 102 barriers by 4 kJ/mol (6%) on average, 13 of them by over 10, and by at most 26. Converging and vibrating the structures again in a triple-zeta basis on every atom moved 21 smaller cases' barriers by 1.2 kJ/mol (1.4%) on average, and by at most 4. The forces leave out the grid's response. Adding it, on a finer grid, moved 34 structures' free energies by 0.3 kJ/mol on average (0.4% of a typical barrier), and by at most 3.", "separate_reactants": {"about": "The zero of every level is the cluster alone at 1 mol/L, and the etchant together with its waters at 1 mol/L, each in the continuum. That leaves out the coming together of NH₃ and H₂O₂ from a dilute bath, whose free energy is +3 kJ/mol by ωB97M-V at 1 mol/L, from three waters round each.", "cluster": {"centre": "Si2", "centre's_charge": 0.87, "centre's_neighbours": [{"atoms": "Si2–Si3", "group": "SiH₃, which leaves", "length_ang": 2.346, "bond_order": 0.99, "charge": 0.37}, {"atoms": "Si2–O1", "group": "OH", "length_ang": 1.669, "bond_order": 0.75, "charge": -0.92, "hydrogen_bonds_accepted": 0, "angle_from_the_leaving_atom": 106}, {"atoms": "Si2–H5", "group": "H", "length_ang": 1.489, "bond_order": 0.91, "charge": -0.18, "angle_from_the_leaving_atom": 111}, {"atoms": "Si2–H6", "group": "H", "length_ang": 1.489, "bond_order": 0.9, "charge": -0.18, "angle_from_the_leaving_atom": 111}], "highest_filled_eV": -10.13, "lowest_empty_eV": 0.879}, "etchant_with_its_waters": {"molecules": "H₂O₂ + NH₃ + 3 H₂O", "highest_filled_eV": -10.094}}, "mechanism": "oxidation in several steps", "lowest_path_found": [{"point": "the reactants' complex", "molecules": "Si₂H₅O⁻ + H₂O₂ + NH₄⁺ + 3 H₂O", "free_energy_at_25_C_kJ_per_mol": {"ωB97M-V": 20.6, "PBE0-D3(BJ)": 9.8, "r²SCAN-D4": 6.1, "LC-ωPBE-D3(BJ)": 17.6, "CCSD(T)": 22.5, "ωB97M-V in C-PCM": 22.1}, "energy_without_thermal_terms_by_ωB97M-V_kJ_per_mol": -40.0, "centre": "Si2", "centre's_charge": 0.87, "centre's_neighbours": [{"atoms": "Si2–Si3", "group": "SiH₃, which leaves", "length_ang": 2.361, "bond_order": 0.95, "charge": 0.3}, {"atoms": "Si2–O1", "group": "O", "length_ang": 1.619, "bond_order": 0.88, "charge": -1.03, "hydrogen_bonds_accepted": 3, "angle_from_the_leaving_atom": 112}, {"atoms": "Si2–H11", "group": "H", "length_ang": 1.498, "bond_order": 0.88, "charge": -0.2, "angle_from_the_leaving_atom": 107}, {"atoms": "Si2–H12", "group": "H", "length_ang": 1.498, "bond_order": 0.88, "charge": -0.2, "angle_from_the_leaving_atom": 107}]}, {"point": "saddle 1", "what": "Between the two ends of its descents, Si2–O4 forms and H16 moves from O4 to N6.", "unstable_mode_per_cm": "777i", "that_mode_mostly_changes": ["O4–H16", "N6–H16"], "free_energy_at_25_C_kJ_per_mol": {"ωB97M-V": 37.5, "PBE0-D3(BJ)": 36.5, "r²SCAN-D4": 29.0, "LC-ωPBE-D3(BJ)": 38.6, "CCSD(T)": 44.4, "ωB97M-V in C-PCM": 41.6}, "energy_without_thermal_terms_by_ωB97M-V_kJ_per_mol": -11.5, "centre": "Si2", "centre's_charge": 0.86, "centre's_neighbours": [{"atoms": "Si2–Si3", "group": "SiH₃, which leaves", "length_ang": 2.346, "bond_order": 0.96, "charge": 0.34}, {"atoms": "Si2–O1", "group": "OH", "length_ang": 1.7, "bond_order": 0.67, "charge": -0.94, "hydrogen_bonds_accepted": 0, "angle_from_the_leaving_atom": 108}, {"atoms": "Si2–O4", "group": "O(O)", "length_ang": 2.504, "bond_order": 0.14, "charge": -0.46, "hydrogen_bonds_accepted": 2, "angle_from_the_leaving_atom": 77}, {"atoms": "Si2–H11", "group": "H", "length_ang": 1.485, "bond_order": 0.9, "charge": -0.19, "angle_from_the_leaving_atom": 113}, {"atoms": "Si2–H12", "group": "H", "length_ang": 1.478, "bond_order": 0.93, "charge": -0.16, "angle_from_the_leaving_atom": 116}], "other_changing_bonds": [{"atoms": "O4–H16", "length_ang": 1.231, "bond_order": 0.41}, {"atoms": "N6–H16", "length_ang": 1.271, "bond_order": 0.46}]}, {"point": "intermediate 1", "what": "an adduct", "molecules": "Si₂H₇O₃⁻ + NH₄⁺ + 3 H₂O", "free_energy_at_25_C_kJ_per_mol": {"ωB97M-V": 32.2, "PBE0-D3(BJ)": 34.7, "r²SCAN-D4": 27.5, "LC-ωPBE-D3(BJ)": 36.2, "CCSD(T)": 38.7, "ωB97M-V in C-PCM": 38.5}, "energy_without_thermal_terms_by_ωB97M-V_kJ_per_mol": -33.2, "centre": "Si2", "centre's_charge": 0.89, "centre's_neighbours": [{"atoms": "Si2–Si3", "group": "SiH₃, which leaves", "length_ang": 2.364, "bond_order": 0.93, "charge": 0.29}, {"atoms": "Si2–O1", "group": "OH", "length_ang": 1.775, "bond_order": 0.55, "charge": -0.98, "hydrogen_bonds_accepted": 0, "angle_from_the_leaving_atom": 96}, {"atoms": "Si2–O4", "group": "O(O)", "length_ang": 1.937, "bond_order": 0.39, "charge": -0.51, "hydrogen_bonds_accepted": 2, "angle_from_the_leaving_atom": 90}, {"atoms": "Si2–H11", "group": "H", "length_ang": 1.489, "bond_order": 0.89, "charge": -0.2, "angle_from_the_leaving_atom": 118}, {"atoms": "Si2–H12", "group": "H", "length_ang": 1.499, "bond_order": 0.86, "charge": -0.21, "angle_from_the_leaving_atom": 118}]}, {"point": "saddle 2", "what": "Between the two ends of its descents, Si3–O5 forms, Si2–Si3 breaks, O4–O5 breaks and H10 moves from O1 to O4.", "unstable_mode_per_cm": "313i", "that_mode_mostly_changes": ["O4–O5", "Si3–O5"], "free_energy_at_25_C_kJ_per_mol": {"ωB97M-V": 51.1, "PBE0-D3(BJ)": 44.8, "r²SCAN-D4": 18.3, "LC-ωPBE-D3(BJ)": 71.2, "CCSD(T)": 50.6, "ωB97M-V in C-PCM": 54.9}, "energy_without_thermal_terms_by_ωB97M-V_kJ_per_mol": -16.5, "centre": "Si2", "centre's_charge": 1.01, "centre's_neighbours": [{"atoms": "Si2–Si3", "group": "SiH₃, which leaves", "length_ang": 2.456, "bond_order": 0.74, "charge": 0.26}, {"atoms": "Si2–O1", "group": "OH", "length_ang": 1.726, "bond_order": 0.62, "charge": -0.9, "hydrogen_bonds_accepted": 1, "angle_from_the_leaving_atom": 152}, {"atoms": "Si2–O5", "group": "O(O)", "length_ang": 1.769, "bond_order": 0.54, "charge": -0.56, "hydrogen_bonds_accepted": 1, "angle_from_the_leaving_atom": 76}, {"atoms": "Si2–H11", "group": "H", "length_ang": 1.522, "bond_order": 0.79, "charge": -0.25, "angle_from_the_leaving_atom": 85}, {"atoms": "Si2–H12", "group": "H", "length_ang": 1.492, "bond_order": 0.87, "charge": -0.22, "angle_from_the_leaving_atom": 102}], "other_changing_bonds": [{"atoms": "Si3–O5", "length_ang": 2.656, "bond_order": 0.12}, {"atoms": "O4–O5", "length_ang": 1.581, "bond_order": 0.85}]}, {"point": "the products' complex", "molecules": "Si₂H₅O₂⁻ + NH₄⁺ + 4 H₂O", "free_energy_at_25_C_kJ_per_mol": {"ωB97M-V": -518.2, "PBE0-D3(BJ)": -499.5, "r²SCAN-D4": -515.5, "LC-ωPBE-D3(BJ)": -508.4, "CCSD(T)": -525.0, "ωB97M-V in C-PCM": -518.0}, "energy_without_thermal_terms_by_ωB97M-V_kJ_per_mol": -583.1, "centre": "Si2", "centre's_charge": 1.36, "centre's_neighbours": [{"atoms": "Si2–Si3", "group": "SiH₃(O), which leaves", "length_ang": 3.121, "bond_order": 0, "charge": 1.03}, {"atoms": "Si2–O1", "group": "O", "length_ang": 1.602, "bond_order": 0.92, "charge": -1.04, "hydrogen_bonds_accepted": 3}, {"atoms": "Si2–O5", "group": "O(Si)", "length_ang": 1.664, "bond_order": 0.68, "charge": -1.03, "hydrogen_bonds_accepted": 0}, {"atoms": "Si2–H11", "group": "H", "length_ang": 1.489, "bond_order": 0.85, "charge": -0.23}, {"atoms": "Si2–H12", "group": "H", "length_ang": 1.49, "bond_order": 0.84, "charge": -0.23}]}], "barrier": {"at_25_C_kJ_per_mol": {"ωB97M-V": 51.1, "PBE0-D3(BJ)": 44.8, "r²SCAN-D4": 29.0, "LC-ωPBE-D3(BJ)": 71.2, "CCSD(T)": 50.6, "ωB97M-V in C-PCM": 54.9}, "range_over_the_methods_kJ_per_mol": 42.2, "that_range_as_percent_of_ωB97M-V's_barrier": 83, "by_ωB97M-V_it_runs": "from the separate reactants to saddle 2", "its_parts_by_ωB97M-V_kJ_per_mol": {"energy_in_a_vacuum": 16.0, "the_continuum": -32.5, "zero_point_energy": 11.8, "thermal_enthalpy": -2.4, "minus_T_times_entropy": 58.2}, "the_same_rise_by_the_structures'_B3LYP-D4_kJ_per_mol": 53.7}, "rates": [{"celsius": 25, "barrier_by_ωB97M-V_kJ_per_mol": 51.1, "log10_of_the_rate_per_second_with_1_mol_per_L_of_etchant_with_its_parts_together": {"ωB97M-V": 3.8, "PBE0-D3(BJ)": 4.9, "r²SCAN-D4": 7.7, "LC-ωPBE-D3(BJ)": 0.3, "CCSD(T)": 3.9, "ωB97M-V in C-PCM": 3.2}}, {"celsius": 80, "barrier_by_ωB97M-V_kJ_per_mol": 61.8, "log10_of_the_rate_per_second_with_1_mol_per_L_of_etchant_with_its_parts_together": {"ωB97M-V": 3.7, "PBE0-D3(BJ)": 4.7, "r²SCAN-D4": 7.2, "LC-ωPBE-D3(BJ)": 0.8, "CCSD(T)": 3.8, "ωB97M-V in C-PCM": 3.2}}], "net_reaction": {"about": "That bond's reaction with the neutral reagent, between separate molecules in the continuum with no explicit water, each at 1 mol/L but for water, which is pure. The path's own products may differ from these, as by taking up water. Against eight measured equilibria, ωB97M-V's net reactions are 28 kJ/mol (109%) too favourable for the four in which HF replaces a borate's OH, and 6 (47%) off on average for the rest.", "smiles": "OO + O[SiH2][SiH3] >> O + O[SiH2]O[SiH3]", "free_energy_at_25_C_kJ_per_mol": {"ωB97M-V": -537.0, "PBE0-D3(BJ)": -510.4, "r²SCAN-D4": -525.4, "LC-ωPBE-D3(BJ)": -524.8, "CCSD(T)": -546.7, "ωB97M-V in C-PCM": -539.2}, "energy_without_thermal_terms_by_ωB97M-V_kJ_per_mol": -553.7}, "other_saddles_or_held_points": {"about": "These are the structures' own B3LYP-D4 energies, with no thermal terms, above the reactants' complex. None is on the paths above.", "list": [{"between": ["the reactants' complex", "an intermediate with the bond whole"], "is_a_saddle": true, "energy_kJ_per_mol": 44.3, "changing_bonds_ang": ["Si–O 2.40", "O–H 1.50", "N–H 1.10"]}, {"between": ["the products' complex", "an intermediate with the bond whole"], "is_a_saddle": true, "energy_kJ_per_mol": 58.4, "changing_bonds_ang": ["Si–Si 2.42", "Si–O 2.62", "O–O 1.65"]}]}, "starts_in_the_search": 9307, "series": ["Si–SiH₃, with H or OH on the centre, in which what changes is the number of OH groups on the centre", "MH₂(OH)–M′H₃, in which what changes is the elements M and M′", "SiH₂(OH) bound to a larger piece of Si or SiGe, in which what changes is the group that leaves", "SiH₂(OH) bound to a substituted Si, in which what changes is the group that leaves", "SiH₂(OH) bound to a dopant, in which what changes is the group that leaves", "SiH₂(OH)–SiH₃ with each etchant"], "structures_ang": {"the separate cluster": ["O 1.200 1.192 0.939", "Si -0.329 0.684 0.506", "Si -0.036 -1.177 -0.893", "H 1.281 1.957 1.530", "H -1.120 0.325 1.715", "H -1.060 1.772 -0.199", "H 0.677 -2.265 -0.173", "H -1.366 -1.682 -1.326", "H 0.752 -0.807 -2.098"], "the reactants' complex": ["O -0.805 0.425 0.410", "Si -1.795 1.621 0.870", "Si -1.270 3.667 -0.186", "O 0.058 -3.472 1.056", "O 0.397 -3.262 -0.331", "N 1.424 0.711 -1.025", "O 2.699 -1.760 -0.488", "O -1.482 -1.584 -1.119", "O 0.558 -1.069 2.084", "H 1.983 1.511 -0.712", "H -3.229 1.320 0.559", "H -1.747 1.861 2.348", "H -2.174 4.766 0.258", "H 0.129 4.092 0.111", "H -1.387 3.564 -1.669", "H 0.514 0.651 -0.457", "H -0.351 -2.674 -0.665", "H 0.039 -0.459 1.471", "H 1.209 0.830 -2.020", "H 1.967 -0.172 -0.889", "H 3.251 -2.136 -1.190", "H 1.905 -2.348 -0.440", "H -2.375 -1.878 -0.885", "H -1.293 -0.790 -0.524", "H 1.487 -0.827 1.956", "H 0.287 -2.588 1.476"], "saddle 1": ["O -3.910 -2.013 -0.506", "Si -2.404 -1.223 -0.500", "Si -0.869 -2.576 -1.649", "O -0.305 0.138 -0.412", "O 0.062 0.834 -1.629", "N 1.859 -0.662 0.554", "O 1.891 2.647 -0.713", "O 1.746 2.119 1.981", "O -0.924 1.898 1.494", "H -3.941 -2.904 -0.127", "H -2.056 -1.050 0.933", "H -2.778 0.036 -1.176", "H 0.281 -2.942 -0.779", "H -0.331 -1.903 -2.861", "H -1.494 -3.853 -2.102", "H 0.755 -0.297 0.040", "H 0.705 1.521 -1.308", "H 1.757 -1.524 1.095", "H 2.577 -0.820 -0.158", "H 2.186 0.080 1.182", "H 1.939 2.496 0.263", "H 2.768 2.405 -1.049", "H 1.961 2.854 2.576", "H 0.755 2.077 1.956", "H -1.467 1.420 2.139", "H -0.761 1.242 0.756"], "intermediate 1": ["O -3.378 -2.493 -0.272", "Si -2.068 -1.295 -0.265", "Si -0.783 -2.321 -1.963", "O -0.725 0.089 -0.080", "O -0.596 0.843 -1.318", "N 1.764 -0.643 0.734", "O 1.809 2.132 -1.046", "O 1.909 2.051 1.701", "O -0.787 1.866 1.917", "H -3.106 -3.384 -0.005", "H -3.020 -0.220 -0.663", "H -1.666 -1.510 1.163", "H -0.864 -3.811 -1.871", "H 0.671 -1.984 -1.949", "H -1.280 -1.986 -3.332", "H 0.787 -0.439 0.369", "H 0.282 1.294 -1.209", "H 1.748 -1.447 1.369", "H 2.398 -0.843 -0.046", "H 2.086 0.204 1.238", "H 1.926 2.247 -0.073", "H 1.744 3.030 -1.403", "H 0.936 2.102 1.894", "H 2.348 2.652 2.320", "H -0.852 1.219 1.159", "H -1.284 2.647 1.631"], "saddle 2": ["O 0.345 -2.039 -1.024", "Si -1.215 -1.647 -0.398", "Si -2.681 -0.432 1.153", "O -0.296 0.276 -2.277", "O -1.170 0.022 -0.984", "N 2.200 1.127 -1.283", "O 1.093 0.499 2.435", "O -0.093 2.066 0.519", "O 2.403 -1.011 0.522", "H 0.559 -1.545 -1.834", "H -0.976 -2.595 0.769", "H -2.204 -2.343 -1.274", "H -3.510 0.757 0.786", "H -1.939 -0.038 2.391", "H -3.655 -1.480 1.603", "H -0.923 0.806 -2.799", "H 2.944 1.180 -1.986", "H 2.139 2.019 -0.781", "H 2.398 0.353 -0.598", "H 1.282 0.927 -1.740", "H 0.377 0.029 2.889", "H 0.631 1.104 1.803", "H -0.534 1.374 -0.031", "H -0.808 2.643 0.827", "H 1.688 -1.490 0.039", "H 1.944 -0.561 1.270"], "the products' complex": ["O 0.395 -0.281 -1.031", "Si 1.515 -1.212 -1.697", "Si 2.628 -2.160 1.060", "O -3.001 1.303 0.129", "O 2.335 -2.102 -0.555", "N -1.472 -1.030 0.732", "O -1.208 2.738 1.683", "O -1.487 1.174 -2.206", "O 1.054 1.480 0.833", "H -2.432 1.889 0.683", "H 0.946 -2.217 -2.638", "H 2.550 -0.422 -2.422", "H 3.536 -1.059 1.468", "H 3.273 -3.460 1.363", "H 1.363 -2.049 1.829", "H -2.557 1.306 -0.753", "H -2.175 -0.265 0.631", "H -1.907 -1.937 0.538", "H -1.100 -1.036 1.687", "H -0.685 -0.830 0.032", "H -0.360 2.334 1.363", "H -1.138 3.679 1.463", "H -0.756 0.599 -1.833", "H -1.885 0.649 -2.917", "H 1.727 2.072 0.467", "H 0.839 0.835 0.094"]}, "run_times": ["search by a learned potential (OrbMol-v2) plus a model of solvation (26 atoms): 562 s on 32 vCPUs (Intel Xeon).", "convergence of saddles, with the descents to their ends, by B3LYP-D4 in C-PCM water, in PySCF, 4 runs (26 atoms): 557 to 1,706 s each on 8 vCPUs (AMD EPYC, Intel Xeon).", "relaxation of the lowest candidates by B3LYP-D4 in C-PCM water, in PySCF, 3 runs (26 atoms): 300 to 456 s each on 8 vCPUs (AMD EPYC).", "vibrations by B3LYP-D4 in C-PCM water, in PySCF, 6 runs (17 to 26 atoms): 131 to 1,006 s each on 16 vCPUs (AMD EPYC, Intel Xeon).", "def2-TZVPD single points in PySCF, in four functionals in SMD water, and in ωB97M-V also in C-PCM and a vacuum, 12 runs (3 to 26 atoms): 18 to 1,109 s each on 4 vCPUs (AMD EPYC, Intel Xeon).", "search by a learned potential (OrbMol-v2) plus a model of solvation, 4 runs (3 to 10 atoms): 10 to 256 s each on 4 vCPUs (AMD EPYC).", "relaxation of the lowest candidates by B3LYP-D4 in C-PCM water, in PySCF, 5 runs (3 to 17 atoms): 17 to 348 s each on 4 vCPUs (AMD EPYC).", "vibrations by B3LYP-D4 in C-PCM water, in PySCF, 4 runs (3 to 10 atoms): 7 to 143 s each on 4 vCPUs (AMD EPYC, Intel Xeon).", "search by a learned potential (OrbMol-v2) plus a model of solvation (17 atoms): 508 s on 16 vCPUs (AMD EPYC)."]}